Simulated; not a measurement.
{"formula": "CdZn4Te5", "space_group": "P3m1", "property": "refractive index and optical absorption", "method": {"name": "r²SCAN+rVV10 by independent particles, moved to HSE06's gap, without excitons, local fields, phonons or spin–orbit coupling", "program": "dft", "known_error": "In our tests on 54 crystals with direct gaps over 1.2 eV, it missed the refractive index measured below the gap by 3% on average, while Abbe numbers were about a quarter too high, and absorption near the edge was often only half the measured."}, "notes": ["If p, d or f levels of Te form a band edge, spin–orbit coupling mixes them, which can shrink the spread between polarisations.", "The onsets share the error of HSE06's gap. In our tests on 150 semiconductors to which it gave 1 to 4 eV, HSE06 missed the measured gap by 0.3 eV on average, and was up to about 1 eV too narrow in ionic ones.", "The remaining notes are on the crystal's structure and ground state.", "The gap in r²SCAN+rVV10 is typically 20 to 30% too narrow, by our tests.", "With spin–orbit coupling a gap in r²SCAN+rVV10 is usually too narrow, so it needn't be nearer the real one than the gap without."], "caution": "Some of these results are doubtful; see the notes after them.", "values": {"refractive_index_at_long_wavelengths": 2.71, "electronic_permittivity": 7.33, "refractive_index_at_589_nm": 3.0, "refractive_index_at_589_nm_by_polarisation": {"across c": 2.98, "along c": 3.04}, "birefringence_at_long_wavelengths": 0.04, "birefringence_at_589_nm": 0.067, "abbe_number": null, "onset_of_direct_absorption_at_1_per_μm_eV": 2.11, "onset_above_band_gap_eV": 0.25, "onset_of_direct_absorption_at_10_per_μm_eV": 3.29, "direct_absorption_at_589_nm_per_μm": 1.0, "efficiency_of_an_ideal_solar_cell_0.5_μm_thick_by_direct_absorption_percent": 19.8}, "structure": {"cell": {"a": 4.34, "c": 35.983}, "sites": [["Cd", "1a", 0, 0, 0], ["Cd", "1a", 0, 0, 0.2073], ["Zn", "1a", 0, 0, 0.4069], ["Zn", "1a", 0, 0, 0.602], ["Zn", "1a", 0, 0, 0.7971], ["Zn", "1b", "1/3", "2/3", 0.1017], ["Zn", "1b", "1/3", "2/3", 0.3093], ["Zn", "1b", "1/3", "2/3", 0.5044], ["Zn", "1b", "1/3", "2/3", 0.6995], ["Zn", "1b", "1/3", "2/3", 0.8944], ["Te", "1a", 0, 0, 0.0779], ["Te", "1a", 0, 0, 0.2852], ["Te", "1a", 0, 0, 0.4802], ["Te", "1a", 0, 0, 0.6754], ["Te", "1a", 0, 0, 0.8705], ["Te", "1b", "1/3", "2/3", 0.1748], ["Te", "1b", "1/3", "2/3", 0.3827], ["Te", "1b", "1/3", "2/3", 0.5778], ["Te", "1b", "1/3", "2/3", 0.7729], ["Te", "1b", "1/3", "2/3", 0.9675]], "relaxed_in": "r²SCAN+rVV10", "starting_structure": "a calculated one from the Alexandria database"}, "ground_state": {"method": "r²SCAN+rVV10", "program": "dft", "energy_above_hull_meV_per_atom": 18, "magnetic_order": "none"}, "notes_on_the_results": {"notes": ["Every transition is moved up by 0.44 eV, which makes the least direct gap 1.86 eV, as in HSE06. That is also its band gap.", "The transition across r²SCAN+rVV10's least direct gap, at Γ, is allowed: its Kane energy 2|p|²/m is 3.22 eV, as a mean over polarisations (4.8 across c and 0.00 along c). That is summed over the 2 transitions within about 0.03 eV of the lowest.", "Some polarisation reaches 1 per μm at 1.97 eV, and at 2.23 eV all of them do, a spread of 0.26 eV. By axis, it is first reached at 1.97 eV across c and 2.23 eV along c.", "Up to 9 eV, the mean ε₂, smoothed, has peaks of 17 at 4.7 eV and 12 at 6.1 eV.", "Light of 589 nm lies above the direct gap, so the index there is the real part of a complex one, which we haven't tested and which can change fast with the wavelength. The mean index rises by 0.1808 from 656 to 486 nm, for an Abbe number of 11.1, which doesn't count, since the crystal absorbs at or near those wavelengths.", "Sunlight (AM1.5G) offers 18.0 mA/cm² above the band gap of 1.86 eV, of which a film 500 nm thick on a mirror, with no reflection at its front, absorbs 13.8. With only the radiative loss of a perfect absorber with that gap, a film's efficiency would be 19.8%.", "Spin–orbit coupling, which is left out, narrows the least direct gap by 0.31 eV, and may move the onsets by as much. The absorption at 589 nm could then be much stronger. A solar cell's efficiency could be far from this one.", "The remaining notes are on the crystal's structure and ground state.", "The ground state's band edges weren't searched for again with spin–orbit coupling, so its gap with that may be too wide."]}, "run_times": {"this_property": ["HSE06 single point with band energies (20 atoms, 36 k-points, bands at 1 k-point): 69 s on 32 vCPUs (Intel Xeon).", "r²SCAN+rVV10 single point with independent-particle optics, 2 runs (20 atoms, 49 k-points): 2.0 min (1 k-point for the optics, 32 empty bands) and 29 min (103 empty bands) on 4 vCPUs (AMD EPYC).", "Together these used 2.7 vCPU-hours."]}}